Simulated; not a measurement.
{"formula": "Hf5ZrN5", "space_group": "C2/m", "property": "plasma frequency and Fermi velocity", "method": {"name": "r²SCAN", "program": "The DFT code and BoltzTraP2 26.3.1", "known_error": "In our tests on 28 metals, its plasma frequencies missed the measured ones by 13% in the median and were mostly too high, most of all in the magnets Fe and FeSn, at 1.7 and 2.6 times the measured."}, "notes": ["BoltzTraP2 interpolated the bands from 3172 irreducible k-points. The sums over the Fermi surface are at 300 K, without spin–orbit coupling. The plasma frequency is Drude's, unscreened. All electrons are taken to have one mean free path λ, which isn't calculated. Correlations that make electrons heavier are left out."], "structure": {"cell": {"a": 10.1, "b": 4.577, "c": 6.377, "beta": 108.61}, "sites": [["Hf", "2a", 0, 0, 0], ["Hf", "4i", 0.3309, 0, 0.168], ["Hf", "4i", 0.3316, 0, 0.6646], ["Zr", "2c", 0, 0, 0.5], ["N", "2d", 0, 0.5, 0.5], ["N", "4i", 0.1686, 0, 0.8357], ["N", "4i", 0.1712, 0, 0.3354]], "relaxed_in": "r²SCAN", "starting_structure": "a calculated one from the Alexandria database"}, "values": {"plasma_frequency_eV": 4.08, "rms_fermi_velocity_1e5_m_per_s": 5.2, "resistivity_times_mean_free_path_1e-16_ohm_m2": 17.3, "lowest_plasma_frequency_eV": 3.71, "highest_plasma_frequency_eV": 4.52, "resistivity_times_mean_free_path_along_best_axis_1e-16_ohm_m2": 14.3, "resistivity_times_mean_free_path_along_worst_axis_1e-16_ohm_m2": 20.1}, "ground_state": {"method": "r²SCAN", "program": "dft", "energy_above_hull_meV_per_atom": 49, "magnetic_order": "none"}, "notes_on_the_results": {"notes": ["The plasma frequency is 4.52 eV at 20° from [10−1], 3.97 along b and 3.71 at 6° from [101], with a root mean square of 4.08. On their own k-mesh, these sums have 0.30 states per eV and atom at the Fermi level.", "The resistivity times λ is 14.3 × 10⁻¹⁶ Ω m² at 20° from [10−1], 18.8 along b and 20.1 at 7° from [101], with a harmonic mean of 17.3."]}, "run_times": {"this_property": ["r²SCAN single point with band energies, 8 runs (11 atoms, 288 k-points): from 10 s (bands at 152 k-points) to 36 s (bands at 1,586 k-points) on 16 vCPUs (AMD EPYC), summing to 3.0 min.", "BoltzTraP2, band interpolation and Boltzmann transport, 3 runs (11 atoms, 5 bands): from 7 s (429 irreducible k-points) to 11 s (1,146 irreducible k-points) on 4 vCPUs (AMD EPYC), summing to 27 s.", "BoltzTraP2, band interpolation and Boltzmann transport (11 atoms, 5 bands, 3,172 irreducible k-points): 29 s on 32 vCPUs (Intel Xeon).", "Together these used 66 vCPU-minutes."]}}